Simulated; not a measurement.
{"formula": "Tl2GeSe3", "space_group": "P-1", "property": "point defect", "of": {"defect": "Tm on Tl's site", "site": ["Tl", "2i", 0.2503, 0.1778, 0.8938]}, "method": {"name": "r²SCAN+rVV10 supercell at one k-point, searched from several starting structures in PBEsol, corrected for its size, and set against HSE06's band edges, with the 4f electrons of Tm held in the core, as many as Tm³⁺ has", "program": "VASP 6.6.1, with our DFT code for the band edges and the permittivity, and pydefect 0.10.1 for the correction", "known_error": "This sort of defect wasn't checked systematically, but donors' levels deeper than 0.1 eV were 0.4 eV from measured ones on average, and anion vacancies' 0.6 eV; any level at which the 4f shell of Tm gains or loses an electron is missing, and so is any charge that needs one; formation energies were 0.5 eV off for Schottky and Frenkel pairs, nearly all in halides, and a like calculation of neutral oxygen vacancies was 0.8 eV off."}, "notes": ["Charges from +2 to 0 were calculated, in a supercell of 48 atoms whose images lie 11.2 Å apart. There, at one mean-value k-point, away from Γ, VASP relaxed eleven defect structures with PBEsol, and then, with r²SCAN+rVV10, the best at each charge that the defect held. A relaxation stops, often at its first step in the second functional, once it is predicted to gain under 4 meV more in the first or 8 meV in the second, and that gain is counted. One that runs out of steps may have up to 50 meV left. The size correction (after Kumagai and Oba) uses a static permittivity of 15 to 28 by axis. Of two sites it is on the one that is lowest at a charge of +2, by 0.15 eV in PBEsol. Its other charges were started only there, and on another site its levels may differ.", "Only the nearest neighbours are listed, so longer bonds may be left out.", "The remaining notes are on the crystal's structure and ground state.", "The gap in r²SCAN+rVV10 is typically 20 to 30% too narrow, by our tests."], "caution": "Some of these results are doubtful; see the notes after them.", "values": {"stable_charges": null, "transition_levels": null, "formation_energy_with_fermi_level_at_valence_band_top_eV": null, "formation_energy_with_fermi_level_in_mid_gap_eV": null}, "structure": {"cell": {"a": 6.893, "b": 6.885, "c": 8.728, "alpha": 91.09, "beta": 110.97, "gamma": 113.61}, "sites": [["Tl", "2i", 0.1126, 0.4422, 0.3322], ["Tl", "2i", 0.2503, 0.1778, 0.8938], ["Ge", "2i", 0.4318, 0.0483, 0.3126], ["Se", "2i", 0.2245, 0.9656, 0.4932], ["Se", "2i", 0.2357, 0.7755, 0.0794], ["Se", "2i", 0.4842, 0.6025, 0.7353]], "relaxed_in": "r²SCAN+rVV10", "starting_structure": "a calculated one from the Materials Project"}, "ground_state": {"method": "r²SCAN+rVV10", "program": "our DFT code", "energy_above_hull_meV_per_atom": 0, "magnetic_order": "none"}, "notes_on_the_results": {"notes": ["The band edges are HSE06's, by our DFT code, 1.6 eV apart. Aligned by the mean electrostatic potential, HSE06's valence-band top lies 0.14 eV below r²SCAN+rVV10's, and its conduction-band bottom 0.21 eV above r²SCAN+rVV10's, whose gap is 1.25 eV with the supercell's settings. These values leave out spin–orbit coupling, which narrows the ground state's gap by 0.04 eV. Unless it is said below, a deep level stays put while those edges move, so its depth changes by that edge's shift.", "The defect's levels aren't settled, since at a charge of 0 the whole cell rearranged. Started from the same rearrangement, the perfect supercell gains nothing that matters in PBEsol, so the rearrangement is the defect's own, and reaches too far for this cell.", "The study goes on without counting those runs of the defect, so none of the numbers below is settled. That leaves no calculated state at a charge of 0, though one there may be stable. It may lie far lower, so any formation energy below may be far too high, and any charge beyond those that were calculated is a guess. As the Fermi level rises through the gap, the defect's charge goes from +2 to +1, then 0. (+2/+1) lies 1.05 eV above the valence-band top and 0.54 eV below the conduction-band bottom. (+1/0) isn't settled: at a charge of 0, a state that holds its electron may be missing. It isn't known whether the defect can turn negative.", "At a charge of +2, it has 5 Se at 2.69 to 2.98 Å and 1 Ge at 3.44 Å, where Tl had 7 Se at 3.08 to 3.68 Å and 1 Ge at 3.67 Å (of which 2 Se are now 4.18 Å away), and lies 0.6 Å off the site, and one Se atom has moved 0.9 Å towards the defect's site. At a charge of +1, with one unpaired electron and 60% of the atoms' spin on one Ge and three Se, it has 5 Se at 2.68 to 2.95 Å and 1 Ge at 3.49 Å, where Tl had 7 Se at 3.08 to 3.68 Å and 1 Ge at 3.67 Å (of which 2 Se are now 4.11 to 4.19 Å away), and lies 0.6 Å off the site, and one Se atom has moved 0.9 Å towards the defect's site.", "Formation energy, not settled: 2.00 eV with the Fermi level in mid-gap (0.41 eV at the valence-band top and 3.05 eV or less at the conduction-band bottom), under the conditions of growth that favour the defect most, with chemical potentials, counted from the elements at 0 K, of −4.92 eV for Tm and −0.55 eV for Tl, in equilibrium with solid Tl₂Ge₂Se₅ from the Materials Project, solid Tl₃GeSe₃ (structure by analogy) and solid TlTmSe₂ from the Materials Project. The competing phases have Tm only as trivalent, so a real phase with another valence could raise the defect's least cost.", "At a charge of +1 the defect can capture a hole from the valence-band top, which frees 1.05 eV. Its luminescence isn't settled, since its levels aren't, so these numbers are only for information. The atoms then move, by 5.0 amu^½ Å in mass-weighted distance, and give 0.40 eV to phonons, so the emission peaks at 0.66 eV. Of that relaxation, 0.08 eV is the correction for the cell's size, mostly for the ions' polarisation beyond it. The motion and its forces are only those within the cell. By the forces that set off that motion, the phonons' mean energy is 18 meV, and so the Huang–Rhys factor is 23. That makes the band 0.20 eV wide at half its height in the cold, and 0.34 eV at 300 K. The two states' parabolas cross 0.27 eV up, which is the classical barrier to capture without light. Any error in HSE06's gap passes into these energies.", "At a charge of 0 at least one starting structure didn't settle, or rearranged the whole cell, and is left out. The 4f electrons of Tm are held in the core, so any band edge, level or trapping that they would bring is left out.", "These further numbers aren't settled. A state at a charge of 0 isn't counted, since the whole cell rearranged. If it is counted, then by r²SCAN+rVV10's own states, at +2, +1 and 0, the metastable (+1/0) lies 0.50 eV above the valence-band top, and (+2/0) lies 0.77 eV above the valence-band top. The formation energy in mid-gap is then 1.96 eV, under the conditions of growth that favour the defect most."]}, "run_times": {"this_property": ["Our DFT code, r²SCAN single point (12 atoms, 36 k-points): 15 s on 4 vCPUs (AMD EPYC).", "Our DFT code, r²SCAN single point (12 atoms, 120 k-points): 12 s on 16 vCPUs (AMD EPYC).", "Our DFT code, r²SCAN single point with band energies, 3 runs (12 atoms, 36 k-points): from 11 s (bands at 75 k-points) to 15 s (bands at 106 k-points) on 16 vCPUs (AMD EPYC), summing to 39 s.", "Our DFT code, HSE06 single point with band energies (12 atoms, 48 k-points, bands at 5 k-points): 2.6 min on 32 vCPUs (Intel Xeon).", "Our DFT code, r²SCAN single point with band energies (12 atoms, 60 k-points, bands at 4 k-points): 34 s on 4 vCPUs (Intel Xeon).", "Our DFT code, r²SCAN DFPT Γ-point phonons, permittivity and Born charges with their ground state (12 atoms, 80 k-points, 180-point k-mesh for the density and further k-points of its own for the field's response): 2.4 min on 16 vCPUs (AMD EPYC).", "Our DFT code, r²SCAN DFPT Γ-point phonons with their ground state (12 atoms, 280 k-points): 3.2 min on 16 vCPUs (AMD EPYC).", "pydefect, finite-size charge corrections, 10 runs: 1 to 4 s each on 4 vCPUs, summing to 24 s.", "Its runs, timed or not, include those on the perfect crystal, and any on an element, but not those behind its hull of competing phases."]}}